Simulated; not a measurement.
{"formula": "CoAl2Si2", "space_group": "C2/m", "property": "orbital make-up of the electronic states", "method": {"name": "r²SCAN, with Löwdin's projections of the states", "program": "our DFT code", "known_error": "In our tests on 61 crystals, our DFT code and VASP agreed within 0.05 eV on a centre and 1 point on a share nine times in ten, but another choice of orbitals often changes a share by 10 to 60% of itself, and typically moves a centre by 0.1 eV, or by 0.3 for an early metal's d and 0.7 for a metal's p."}, "notes": ["Our DFT code projects the states on free atoms' orbitals, made orthogonal by Löwdin's method, and our own script averages over energy, so counts and shares are approximate.", "A shell's centre is the mean energy of the middle 80% of its filled states, over all its element's atoms, and its marks are the means around their 10% and 90% points. Its count includes its share of the bonds, so a formally empty shell has one too.", "Energies are from the Fermi level, and states are counted down to −12 eV, or −17 for Al 3p and Si 3p. A shell may have gaps between its marks, so its centre is a mean and needn't be a level. Weight in a distant band can pull a mark far out, and the centre too.", "Densities of states are of both spins, and are converged to about 5%, except beside narrow peaks and in dips. Those at the Fermi level are averaged over about 0.1 eV, so beside a steep edge they take in its tail.", "The rest of the states lies in shells that aren't named, such as most elements' outer s, or in no orbital, as between the atoms. Most metals' empty p shells aren't projected on, so their neighbours' counts and shares take in part of that weight.", "The remaining notes are on the crystal's structure and ground state.", "r²SCAN puts the magnetic metals Cr, Fe and Co too low in energy beside many of their compounds, so one that has been made can seem unstable, most of all where that element is among its competing phases."], "structure": {"cell": {"a": 8.423, "b": 3.675, "c": 9.063, "beta": 96.22}, "sites": [["Co", "4i", 0.1916, 0, 0.3148], ["Al", "4i", 0.0963, 0, 0.6924], ["Al", "4i", 0.4111, 0, 0.8432], ["Si", "4i", 0.2944, 0, 0.0931], ["Si", "4i", 0.3617, 0, 0.5362]], "relaxed_in": "r²SCAN", "starting_structure": "a calculated one from the Alexandria database"}, "values": {"filled_shells": {"Co 3d": {"electrons_per_atom": 8.1, "centre_eV": -2.71, "lower_mark_eV": -4.7, "upper_mark_eV": -1.3}, "Al 3p": {"electrons_per_atom": 2.0, "centre_eV": -5.5, "lower_mark_eV": -11.2, "upper_mark_eV": -1.5}, "Si 3p": {"electrons_per_atom": 2.9, "centre_eV": -4.88, "lower_mark_eV": -9.3, "upper_mark_eV": -1.5}}, "states_at_the_fermi_level_per_eV_per_atom": 0.26, "mean_states_per_eV_per_atom_in_ranges_from_the_fermi_level": {"−1.5 to 0 eV": 0.3, "−0.3 to 0 eV": 0.26, "0 to 0.3 eV": 0.26, "0 to 1.5 eV": 0.4}, "shares_at_the_fermi_level_percent": {"Co 3d": 30, "Si 3p": 24, "Al 3p": 22, "the rest": 24}, "states_at_the_fermi_level_per_eV_per_atom_of_its_element": {"Co 3d": 0.39, "Al 3p": 0.15, "Si 3p": 0.16}}, "ground_state": {"method": "r²SCAN", "program": "our DFT code", "energy_above_hull_meV_per_atom": 75, "magnetic_order": "none"}, "notes_on_the_results": {"notes": ["Within 1.5 eV of the Fermi level the density of states, per eV and atom and averaged over about 0.1 eV, is highest (0.51) at +1.45 eV. Within 1.5 eV of the Fermi level it is lowest (0.20) at −0.45 eV."]}, "run_times": {"this_property": ["Our DFT code, r²SCAN single point with density of states (10 atoms, 484 k-points, 3,200-point k-mesh for the density of states): 21 s on 16 vCPUs (AMD EPYC)."]}}